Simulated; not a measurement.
{"formula": "RuBr2Cl2", "space_group": "Cmmm", "property": "electric field gradients and quadrupole couplings", "method": {"name": "r²SCAN+rVV10", "program": "dft", "known_error": "In our tests on 74 crystals, none a known magnet or with a U, 83 quadrupole couplings lay typically 10% from the measured ones, but small ones can be far off, and in four salts with nearly degenerate d orbitals Fe's Mössbauer splittings were mostly 1.6 to 3 times too large."}, "notes": ["The gradients are for atoms at rest. Vzz is the tensor's principal value of largest size. A coupling is the size of eQVzz/h, for the isotope's tabulated quadrupole moment Q (Stone, IAEA, INDC(NDS)-0833, 2021).", "The gradients are those of the magnetic state, whose order, uneven filling of the orbitals or slight distortion can give a site a gradient or an asymmetry that the structure's symmetry forbids. Where it makes a site's atoms differ, the largest is given. An NQR line leaves out the hyperfine field of that order, which would split it.", "The remaining notes are on the crystal's structure and ground state.", "Without a U, the gap in r²SCAN+rVV10 of a compound with moments on an open d shell can be several times too narrow.", "r²SCAN+rVV10 can choose the wrong magnetic order, or give one to a crystal that really has none."], "caution": "The crystal's structure or ground state is in some doubt; see the notes after the results.", "structure": {"cell": {"a": 7.891, "b": 8.569, "c": 3.702}, "sites": [["Ru", "2a", 0, 0, 0], ["Br", "4j", 0, 0.199, 0.5], ["Cl", "4g", 0.2866, 0, 0]], "relaxed_in": "r²SCAN+rVV10", "starting_structure": "a calculated one, made by putting other elements into a structure from the Materials Project or the Crystallography Open Database and relaxing it with the learned potential PET-OMat"}, "values": {"sites": {"Ru": {"Vzz_1e21_V_per_m2": 4.98, "asymmetry": 0.39, "isotope": "101Ru", "quadrupole_coupling_size_MHz": 55.4, "highest_NQR_line_MHz": 16.2}, "Br": {"Vzz_1e21_V_per_m2": -39.4, "asymmetry": 0.29, "isotope": "79Br", "quadrupole_coupling_size_MHz": 294, "highest_NQR_line_MHz": 149}, "Cl": {"Vzz_1e21_V_per_m2": 14.1, "asymmetry": 0.1, "Vzz_axis": "along a (towards a neighbouring Ru)", "isotope": "35Cl", "quadrupole_coupling_size_MHz": 27.8, "highest_NQR_line_MHz": 13.9}}}, "ground_state": {"method": "r²SCAN+rVV10", "program": "dft", "energy_above_hull_meV_per_atom": 0, "magnetic_order": "antiferromagnetic"}, "notes_on_the_results": {"notes": ["By Löwdin's projections, Cl's p orbital along the axis of Vzz holds 1.62 electrons, and the two across it 1.85 each on average. These counts move charge from anions to cations, so they compare only between sites with like neighbours, and to about 0.03 electron. In our tests such counts followed large changes of a gradient, but not always those of about 10%.", "The remaining notes are on the crystal's structure and ground state.", "The ground state leaves out spin–orbit coupling, which is strong on Ru, and can change or remove the moments, and with them the order and any gap."]}, "run_times": {"this_property": ["r²SCAN+rVV10 single point with electric field gradients (10 atoms, 160 k-points, spin-polarised): 20 s on 16 vCPUs (Intel Xeon).", "r²SCAN+rVV10 single point (10 atoms, 160 k-points, spin-polarised): 18 s on 16 vCPUs (Intel Xeon).", "Together these used 10 vCPU-minutes."]}}